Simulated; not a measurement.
{"formula": "TiSi2", "space_group": "Fddd", "property": "relaxed structure and ground state", "method": {"name": "r²SCAN-L", "program": "VASP 6.6.1", "in_general": "The crystal is relaxed with density functional theory in VASP, a plane-wave PAW code, using r²SCAN-L, a meta-GGA functional that takes the density's Laplacian in place of the orbitals' kinetic energy, with spin. DFT starts from a learned potential's guess (PET-MAD or PET-OMat) where that lies near the starting structure, and from the starting structure too where the guess goes far. A few collinear magnetic orders are tried wherever a moment survives, and the relaxation keeps the starting symmetry unless such an order lowers it. All this is at 0 K, for perfectly ordered crystals, without zero-point energy, spin–orbit coupling, a Hubbard U or long-range dispersion forces. VASP gives the energies, forces and stresses, and our own optimiser moves the atoms and the cell, with the stress corrected for the finite cutoff. With moments it converges badly in VASP at these settings. In our tests on 16 small magnets a tenth of its runs failed, and only four crystals had a result after four or more hours on 16 CPUs. Four elements that it doesn't take here converged in it to energies that seem too low by over 0.1 eV per atom, and a compound could do the same.", "caveats": ["In our tests this functional took one or more elements, which it isn't run on, to energies that seem too low by over 0.1 eV per atom. A compound could do the same."]}, "structure": {"origin_choice": 2, "cell": {"a": 4.784, "b": 8.24, "c": 8.526}, "sites": [["Ti", "8a", 0.125, 0.125, 0.125], ["Si", "16f", 0.125, 0.4632, 0.125]], "relaxed_in": "r²SCAN-L", "starting_structure": "a measured one from the Crystallography Open Database", "before_relaxation": {"space_group": "Fddd", "origin_choice": 2, "cell": {"a": 4.8, "b": 8.268, "c": 8.552}, "sites": [["Ti", "8a", 0.125, 0.125, 0.125], ["Si", "16f", 0.125, 0.4617, 0.125]]}}, "values": {"volume_Å3_per_atom": 14.0, "density_g_per_cm3": 4.11, "formation_energy_eV_per_atom": -0.424, "band_gap_eV": 0.0, "magnetic_order": "none"}, "measured": ["Measured at an unlisted temperature: a = 4.800 Å, b = 8.268 Å and c = 8.552 Å (Materials Research Society Symposia Proceedings 646 N4.3.1, 2001; COD 1532210). The relaxed volume is 1.0% smaller. In the measured cell, the relaxed fractional coordinates put every atom within 0.02 Å of its measured place."], "notes_on_the_results": {"notes": ["Relaxed TiSi₂: space group Fddd, 6 atoms in the primitive cell, 14.00 Å³ per atom, 4.11 g/cm³", "Neighbours: Ti has 10 Si (4 at 2.55, 4 at 2.74 and 2 at 2.79 Å) and 4 Ti at 3.20 Å. Si has 5 Si (2 at 2.52, 1 at 2.67 and 2 at 2.80 Å) and 5 Ti (2 at 2.55, 2 at 2.74 and 1 at 2.79 Å).", "Formation energy: −0.424 eV per atom, from hcp Ti (space group P6_3/mmc) and Si (space group Fd-3m).", "Magnetism: no moments. No lower state came from starting with parallel spins.", "Band gap (r²SCAN-L): none, so it is a metal. The density of states at the Fermi level, averaged over about 0.1 eV, is 0.39 per eV per atom."]}, "run_times": {"this_calculation": ["VASP, r²SCAN-L single point, 4 runs (6 atoms): from 63 s (63 k-points, spin-polarised, light settings) to 2.6 min (288 k-points, spin-polarised, light settings) on 4 vCPUs, summing to 7.2 min.", "The learned potential PET-OMat, finite-difference Hessian to precondition DFT's relaxation, 2 runs (6 atoms): 9 to 10 s each on 4 vCPUs (AMD EPYC).", "VASP, r²SCAN-L relaxation, 2 runs (6 atoms, 3 steps): 1.8 min (240 k-points) and 2.8 min (576 k-points) on 16 vCPUs (AMD EPYC).", "VASP, r²SCAN-L single point with band energies (6 atoms, 8×8×8 k-mesh, bands at 223 k-points): 2.5 min on 16 vCPUs (AMD EPYC).", "Together these used 2.4 vCPU-hours."]}}